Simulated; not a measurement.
{"material": "amorphous Sn₀.₆Hf₀.₄O₂ on Si", "family": "amorphous insulators on silicon, germanium and other cubic channels", "design": {"channel": "Si", "host": "Sn", "guest": "Hf", "share": 0.4, "nitrogen": 0}, "what": "one periodic stack of amorphous Sn₀.₆Hf₀.₄O₂ and Si(001), with two interfaces", "formula": "Hf16Sn24O96Si88", "method": "A stack is periodic, with two abrupt interfaces on Si(001), and has no native oxide, interlayer, hydrogen or fixed charge. The insulator has just enough extra anions to take the electrons of the faces' cut bonds. The insulator was melted and quenched between the faces by the learned potential PET-MAD, with every mass set to 25 u, under restraints that keep the channel whole, its back bonds free of anions, the anions apart and the film unpolarised. Then r²SCAN relaxed it for up to about eight steps at one k-point, with the channel's inner planes held, and lined up the two sides by the potentials at their atoms. The insulator's edges are medians over 6 cells of the glass alone, which PET-MAD quenched and r²SCAN relaxed. They are from PBE0 with 1/ε∞ of exact exchange, in one snapshot of PET-MAD's zero-point and 300 K vibrations. The channel's edges are HSE06's at r²SCAN's lattice, with the valence edge raised as spin–orbit coupling raises r²SCAN's. The code is our DFT code, but for the channel's lattice and spin–orbit shift and the glass's ε∞, which are VASP's.", "check_against_measurements": {"summary": "This method failed its check, against internal photoemission from one group on 12 channels and photoemission from seven groups on silicon. Between channels, a change in the insulator's conduction edge over the channel's valence edge was 0.68 eV off (root mean square), where 0.5 was allowed and predicting no change gives 0.70. A change of insulator was 0.69 eV off for electrons, against 0.64, and 0.87 for holes, against 0.92. Without silica, both were about twice as far off as predicting no change. Against internal photoemission, the conduction edges of insulators other than silica lay 0.5 eV too low on silicon, on average, and 0.5 eV too high on germanium. Barriers for holes were 0.7 eV too high on average, and Al₂O₃'s and HfO₂'s on silicon 0.9 to 2.3 eV too high. Nine of the alloy channels weren't compared, SiGe among them. The channel's gap, which the barrier for electrons subtracts, is unchecked, as are the density, the permittivity and the bonds.", "properties": {}}, "caveats": ["The potential feels no long-range field, and it sets where the ions near the interface end up, and so the interface's dipole. Melting eight pairs again in r²SCAN moved their mean barriers by up to 0.7 eV, and the standard errors leave that out.", "A stack has a gap if r²SCAN gives it over 0.3 eV at its one k-point. The others are averaged in, and the mean is unsound if they are the majority.", "By our own rule, a cell is partly crystallised if its cations' strongest Bragg peak is over half a perfect crystal's. Glassy ones have 0.15 to 0.4 of it, and some lie between.", "The hybrid's gaps of these glasses can miss those of real films by about 2 eV either way. Silica's is 9.9 eV against a measured 8.9 (Afanas'ev and Stesmans, 2000)."], "this_stack": {"electron_barrier_ev": -0.461, "hole_barrier_ev": 3.498, "r2scan_gap_at_one_k_point_ev": 0.4}, "mean_of_all_stacks": {"electron_barrier_ev": null, "hole_barrier_ev": null, "percent_with_a_gap": 40.0}, "partly_crystallised": false, "strongest_bragg_peak_of_the_cations": 0.207, "mean_atom_of_the_channel_faces": {"bonds_to_insulator_anions": 2.188, "bonds_to_insulator_cations": 0.0, "bonds_along_the_face": 0.0, "share_with_under_four_bonds": 0.0}, "largest_force_left_ev_angstrom": 0.088, "quench_ps": 13.8, "structure_from_learned_potential": {"lattice_angstrom": [[10.88, 0.0, 0.0], [0.0, 10.88, 0.0], [0.0, 0.0, 31.509]], "sites_fractional": [["Si", 0.9473, 0.958, 0.4347], ["Si", 0.2608, 0.2222, 0.4352], ["Si", 0.0404, 0.5094, 0.4387], ["Si", 0.2325, 0.7357, 0.4302], ["Si", 0.5081, 0.0227, 0.4199], ["Si", 0.7245, 0.2174, 0.4314], ["Si", 0.543, 0.5384, 0.4392], ["Si", 0.704, 0.782, 0.4429], ["Si", 0.1273, 0.359, 0.392], ["Si", 0.3677, 0.1296, 0.3802], ["Si", 0.1137, 0.8754, 0.3905], ["Si", 0.3852, 0.6245, 0.3921], ["Si", 0.6246, 0.3785, 0.3935], ["Si", 0.8679, 0.1136, 0.3882], ["Si", 0.619, 0.8746, 0.3832], ["Si", 0.8985, 0.5944, 0.387], ["Si", 0.9967, 0.245, 0.3471], ["Si", 0.241, 0.9944, 0.3447], ["Si", 0.9979, 0.7466, 0.3461], ["Si", 0.2528, 0.4953, 0.3488], ["Si", 0.5032, 0.2585, 0.3451], ["Si", 0.748, 0.9975, 0.3429], ["Si", 0.495, 0.7458, 0.3441], ["Si", 0.7485, 0.4948, 0.3468], ["Si", 0.125, 0.125, 0.3021], ["Si", 0.375, 0.375, 0.3021], ["Si", 0.125, 0.625, 0.3021], ["Si", 0.375, 0.875, 0.3021], ["Si", 0.625, 0.125, 0.3021], ["Si", 0.875, 0.375, 0.3021], ["Si", 0.625, 0.625, 0.3021], ["Si", 0.875, 0.875, 0.3021], ["Si", 0.0, 0.0, 0.259], ["Si", 0.25, 0.25, 0.259], ["Si", 0.0, 0.5, 0.259], ["Si", 0.25, 0.75, 0.259], ["Si", 0.5, 0.0, 0.259], ["Si", 0.75, 0.25, 0.259], ["Si", 0.5, 0.5, 0.259], ["Si", 0.75, 0.75, 0.259], ["Si", 0.125, 0.375, 0.2158], ["Si", 0.375, 0.125, 0.2158], ["Si", 0.125, 0.875, 0.2158], ["Si", 0.375, 0.625, 0.2158], ["Si", 0.625, 0.375, 0.2158], ["Si", 0.875, 0.125, 0.2158], ["Si", 0.625, 0.875, 0.2158], ["Si", 0.875, 0.625, 0.2158], ["Si", 0.0, 0.25, 0.1726], ["Si", 0.25, 0.0, 0.1726], ["Si", 0.0, 0.75, 0.1726], ["Si", 0.25, 0.5, 0.1726], ["Si", 0.5, 0.25, 0.1726], ["Si", 0.75, 0.0, 0.1726], ["Si", 0.5, 0.75, 0.1726], ["Si", 0.75, 0.5, 0.1726], ["Si", 0.125, 0.125, 0.1295], ["Si", 0.375, 0.375, 0.1295], ["Si", 0.125, 0.625, 0.1295], ["Si", 0.375, 0.875, 0.1295], ["Si", 0.625, 0.125, 0.1295], ["Si", 0.875, 0.375, 0.1295], ["Si", 0.625, 0.625, 0.1295], ["Si", 0.875, 0.875, 0.1295], ["Si", 0.9937, 0.9997, 0.0835], ["Si", 0.2543, 0.2501, 0.0865], ["Si", 0.0039, 0.4982, 0.0841], ["Si", 0.2496, 0.7553, 0.0849], ["Si", 0.5024, 0.9982, 0.0843], ["Si", 0.7508, 0.255, 0.0868], ["Si", 0.5, 0.4997, 0.0839], ["Si", 0.7562, 0.753, 0.0851], ["Si", 0.1316, 0.3664, 0.0404], ["Si", 0.3734, 0.1247, 0.0422], ["Si", 0.1266, 0.8791, 0.0395], ["Si", 0.3858, 0.6406, 0.0416], ["Si", 0.6487, 0.3916, 0.0404], ["Si", 0.8589, 0.1261, 0.0407], ["Si", 0.639, 0.8833, 0.0402], ["Si", 0.8877, 0.6335, 0.0417], ["Si", 0.015, 0.2219, 0.0036], ["Si", 0.2311, 0.026, 0.9969], ["Si", 0.0267, 0.7351, 0.9958], ["Si", 0.2629, 0.5629, 0.9877], ["Si", 0.4919, 0.207, 0.9877], ["Si", 0.7145, 0.0347, 0.9892], ["Si", 0.5343, 0.7433, 0.9988], ["Si", 0.746, 0.5415, 0.996], ["O", 0.9613, 0.5699, 0.5647], ["O", 0.5675, 0.3762, 0.8041], ["O", 0.4335, 0.9092, 0.5484], ["Sn", 0.1968, 0.6054, 0.7296], ["Sn", 0.0051, 0.4223, 0.6649], ["O", 0.8049, 0.4983, 0.952], ["O", 0.0438, 0.9727, 0.6749], ["O", 0.9169, 0.933, 0.8774], ["O", 0.4051, 0.1013, 0.8803], ["O", 0.5699, 0.0816, 0.9699], ["O", 0.9875, 0.0329, 0.476], ["Sn", 0.3599, 0.3893, 0.5145], ["O", 0.85, 0.8372, 0.4411], ["O", 0.4869, 0.5072, 0.4855], ["Sn", 0.4831, 0.7972, 0.7351], ["Sn", 0.7833, 0.5292, 0.58], ["Sn", 0.2081, 0.3015, 0.765], ["O", 0.6228, 0.705, 0.6994], ["Sn", 0.9257, 0.7716, 0.7707], ["O", 0.5755, 0.1082, 0.7971], ["O", 0.2903, 0.5837, 0.8342], ["O", 0.6761, 0.1794, 0.5976], ["O", 0.83, 0.3649, 0.7925], ["O", 0.1845, 0.9873, 0.5406], ["Sn", 0.5378, 0.6865, 0.6427], ["O", 0.9207, 0.0612, 0.5578], ["Hf", 0.0795, 0.1287, 0.5233], ["O", 0.1035, 0.343, 0.8194], ["O", 0.8531, 0.1128, 0.6554], ["O", 0.4623, 0.27, 0.5451], ["Sn", 0.2248, 0.1941, 0.6496], ["O", 0.687, 0.0352, 0.5344], ["O", 0.8721, 0.382, 0.6175], ["O", 0.9474, 0.8377, 0.6127], ["Sn", 0.9783, 0.0246, 0.6158], ["Sn", 0.9451, 0.2396, 0.8117], ["O", 0.3542, 0.4221, 0.7565], ["Sn", 0.7269, 0.0051, 0.7728], ["O", 0.3393, 0.1902, 0.7946], ["O", 0.1902, 0.292, 0.5246], ["O", 0.988, 0.7147, 0.826], ["Hf", 0.7809, 0.2059, 0.5402], ["O", 0.9581, 0.7757, 0.9531], ["O", 0.5907, 0.9548, 0.7343], ["Sn", 0.3156, 0.3696, 0.9127], ["O", 0.6311, 0.6353, 0.9845], ["O", 0.1984, 0.8512, 0.6238], ["Sn", 0.9423, 0.7636, 0.5471], ["O", 0.1222, 0.1346, 0.6011], ["O", 0.2144, 0.4235, 0.9985], ["O", 0.7572, 0.7106, 0.557], ["O", 0.1511, 0.4279, 0.7093], ["O", 0.1368, 0.7026, 0.8853], ["O", 0.5767, 0.3232, 0.65], ["O", 0.6098, 0.122, 0.4348], ["Hf", 0.436, 0.0907, 0.7519], ["O", 0.9328, 0.2081, 0.8756], ["O", 0.123, 0.4281, 0.614], ["O", 0.2991, 0.0024, 0.951], ["Hf", 0.0659, 0.7776, 0.6599], ["Sn", 0.4934, 0.2232, 0.6037], ["O", 0.1132, 0.1169, 0.9867], ["Sn", 0.7544, 0.2694, 0.6479], ["O", 0.2197, 0.1123, 0.4677], ["Sn", 0.0722, 0.4238, 0.5482], ["O", 0.4441, 0.9604, 0.4597], ["O", 0.7745, 0.2398, 0.478], ["O", 0.1904, 0.6317, 0.663], ["Hf", 0.4489, 0.5346, 0.8042], ["O", 0.612, 0.4611, 0.7231], ["Hf", 0.9552, 0.0982, 0.7128], ["O", 0.1424, 0.6466, 0.9803], ["O", 0.8284, 0.0913, 0.8174], ["O", 0.9602, 0.2765, 0.5397], ["O", 0.7227, 0.3863, 0.5492], ["O", 0.4314, 0.5333, 0.6637], ["O", 0.3401, 0.5532, 0.9413], ["O", 0.2631, 0.5038, 0.5528], ["Hf", 0.4509, 0.3758, 0.6992], ["O", 0.0741, 0.7553, 0.7259], ["O", 0.6009, 0.2944, 0.0039], ["O", 0.9663, 0.3006, 0.9635], ["Hf", 0.0972, 0.554, 0.84], ["Sn", 0.6876, 0.3176, 0.7577], ["Hf", 0.4757, 0.9579, 0.9165], ["Sn", 0.6371, 0.7606, 0.8447], ["O", 0.3654, 0.8548, 0.8819], ["O", 0.388, 0.6828, 0.6009], ["O", 0.8305, 0.6359, 0.7487], ["O", 0.3616, 0.9281, 0.7521], ["O", 0.7878, 0.0235, 0.9455], ["O", 0.7869, 0.158, 0.7373], ["O", 0.7575, 0.841, 0.8026], ["Sn", 0.7902, 0.0632, 0.8822], ["O", 0.0561, 0.2337, 0.6764], ["O", 0.8242, 0.378, 0.6971], ["O", 0.6542, 0.1852, 0.8792], ["O", 0.505, 0.636, 0.8657], ["O", 0.641, 0.8161, 0.4864], ["O", 0.3656, 0.6514, 0.7479], ["Sn", 0.2129, 0.0526, 0.8882], ["O", 0.5753, 0.8394, 0.6075], ["O", 0.4228, 0.8174, 0.6718], ["O", 0.3477, 0.3281, 0.4549], ["O", 0.3805, 0.0845, 0.625], ["Hf", 0.7578, 0.571, 0.6985], ["Hf", 0.9499, 0.7661, 0.8897], ["Sn", 0.7474, 0.4909, 0.8893], ["O", 0.1363, 0.6223, 0.4355], ["O", 0.1868, 0.2355, 0.9094], ["Hf", 0.3725, 0.8833, 0.6133], ["O", 0.6864, 0.5732, 0.6326], ["O", 0.5468, 0.2314, 0.7254], ["O", 0.7776, 0.6882, 0.879], ["Hf", 0.5088, 0.2216, 0.8442], ["O", 0.8943, 0.9404, 0.7445], ["O", 0.5502, 0.6969, 0.7901], ["Hf", 0.0255, 0.3383, 0.9071], ["Sn", 0.3138, 0.949, 0.5012], ["O", 0.6245, 0.9217, 0.8778], ["O", 0.4166, 0.3803, 0.8615], ["O", 0.3093, 0.2098, 0.7089], ["Hf", 0.6255, 0.8749, 0.5459], ["O", 0.936, 0.5994, 0.6673], ["O", 0.6681, 0.632, 0.437], ["O", 0.1043, 0.5526, 0.7786], ["O", 0.4248, 0.276, 0.9498], ["O", 0.0543, 0.1782, 0.7614], ["Hf", 0.2901, 0.532, 0.6199], ["O", 0.3452, 0.3332, 0.634], ["O", 0.944, 0.4824, 0.8744], ["Sn", 0.326, 0.6799, 0.8888], ["O", 0.021, 0.4716, 0.4863], ["O", 0.4856, 0.8114, 0.9565], ["O", 0.2613, 0.7902, 0.4764], ["O", 0.1641, 0.4616, 0.8963]]}, "structure_after_r2scan": {"lattice_angstrom": [[10.88, 0.0, 0.0], [0.0, 10.88, 0.0], [0.0, 0.0, 31.509]], "sites_fractional": [["Si", 0.9439, 0.9581, 0.4347], ["Si", 0.2546, 0.2209, 0.4343], ["Si", 0.0308, 0.5133, 0.4386], ["Si", 0.2267, 0.7334, 0.4313], ["Si", 0.5078, 0.0225, 0.4235], ["Si", 0.7222, 0.2199, 0.432], ["Si", 0.5328, 0.5389, 0.4396], ["Si", 0.7029, 0.7799, 0.4437], ["Si", 0.1219, 0.3606, 0.3926], ["Si", 0.3674, 0.1249, 0.3815], ["Si", 0.11, 0.8732, 0.3917], ["Si", 0.3796, 0.6262, 0.3929], ["Si", 0.6211, 0.3796, 0.3949], ["Si", 0.8655, 0.1149, 0.3897], ["Si", 0.6162, 0.8742, 0.3845], ["Si", 0.8901, 0.6027, 0.388], ["Si", 0.995, 0.2437, 0.3472], ["Si", 0.2392, 0.9918, 0.3452], ["Si", 0.9965, 0.7464, 0.346], ["Si", 0.2511, 0.4951, 0.349], ["Si", 0.5022, 0.2568, 0.3459], ["Si", 0.7469, 0.9974, 0.344], ["Si", 0.4935, 0.7448, 0.3448], ["Si", 0.7466, 0.4945, 0.3476], ["Si", 0.125, 0.125, 0.3021], ["Si", 0.375, 0.375, 0.3021], ["Si", 0.125, 0.625, 0.3021], ["Si", 0.375, 0.875, 0.3021], ["Si", 0.625, 0.125, 0.3021], ["Si", 0.875, 0.375, 0.3021], ["Si", 0.625, 0.625, 0.3021], ["Si", 0.875, 0.875, 0.3021], ["Si", 0.0, 0.0, 0.259], ["Si", 0.25, 0.25, 0.259], ["Si", 0.0, 0.5, 0.259], ["Si", 0.25, 0.75, 0.259], ["Si", 0.5, 0.0, 0.259], ["Si", 0.75, 0.25, 0.259], ["Si", 0.5, 0.5, 0.259], ["Si", 0.75, 0.75, 0.259], ["Si", 0.125, 0.375, 0.2158], ["Si", 0.375, 0.125, 0.2158], ["Si", 0.125, 0.875, 0.2158], ["Si", 0.375, 0.625, 0.2158], ["Si", 0.625, 0.375, 0.2158], ["Si", 0.875, 0.125, 0.2158], ["Si", 0.625, 0.875, 0.2158], ["Si", 0.875, 0.625, 0.2158], ["Si", 0.0, 0.25, 0.1726], ["Si", 0.25, 0.0, 0.1726], ["Si", 0.0, 0.75, 0.1726], ["Si", 0.25, 0.5, 0.1726], ["Si", 0.5, 0.25, 0.1726], ["Si", 0.75, 0.0, 0.1726], ["Si", 0.5, 0.75, 0.1726], ["Si", 0.75, 0.5, 0.1726], ["Si", 0.125, 0.125, 0.1295], ["Si", 0.375, 0.375, 0.1295], ["Si", 0.125, 0.625, 0.1295], ["Si", 0.375, 0.875, 0.1295], ["Si", 0.625, 0.125, 0.1295], ["Si", 0.875, 0.375, 0.1295], ["Si", 0.625, 0.625, 0.1295], ["Si", 0.875, 0.875, 0.1295], ["Si", 0.9916, 0.0011, 0.0839], ["Si", 0.2526, 0.2515, 0.0872], ["Si", 0.0036, 0.4994, 0.0844], ["Si", 0.2462, 0.7565, 0.0855], ["Si", 0.502, 0.9978, 0.0857], ["Si", 0.7491, 0.2557, 0.0875], ["Si", 0.4983, 0.4988, 0.0848], ["Si", 0.7564, 0.7521, 0.0857], ["Si", 0.1289, 0.3671, 0.0419], ["Si", 0.3708, 0.1221, 0.0448], ["Si", 0.1223, 0.88, 0.0397], ["Si", 0.3811, 0.6387, 0.0438], ["Si", 0.6442, 0.3911, 0.0424], ["Si", 0.8554, 0.1274, 0.041], ["Si", 0.6364, 0.8814, 0.042], ["Si", 0.8851, 0.6316, 0.0417], ["Si", 0.0124, 0.2249, 0.0049], ["Si", 0.2277, 0.0275, 0.999], ["Si", 0.0223, 0.7352, 0.9969], ["Si", 0.2589, 0.5634, 0.9898], ["Si", 0.4886, 0.2046, 0.9915], ["Si", 0.7107, 0.031, 0.9926], ["Si", 0.5288, 0.7418, 0.0024], ["Si", 0.7385, 0.5395, 0.9983], ["O", 0.9434, 0.5686, 0.5661], ["O", 0.5507, 0.3776, 0.8063], ["O", 0.4143, 0.9133, 0.5486], ["Sn", 0.1808, 0.6004, 0.7288], ["Sn", 0.9922, 0.4233, 0.6633], ["O", 0.7902, 0.4947, 0.9531], ["O", 0.0252, 0.9748, 0.6783], ["O", 0.9059, 0.9237, 0.8784], ["O", 0.3965, 0.0964, 0.8814], ["O", 0.5664, 0.0794, 0.9735], ["O", 0.9783, 0.0303, 0.4781], ["Sn", 0.3451, 0.3945, 0.5128], ["O", 0.8487, 0.8366, 0.443], ["O", 0.4735, 0.5112, 0.4865], ["Sn", 0.4631, 0.8035, 0.7343], ["Sn", 0.7651, 0.5296, 0.5817], ["Sn", 0.1784, 0.3229, 0.7717], ["O", 0.6017, 0.7085, 0.6996], ["Sn", 0.9034, 0.7712, 0.7719], ["O", 0.5496, 0.1074, 0.7997], ["O", 0.282, 0.5771, 0.8341], ["O", 0.6563, 0.1783, 0.6002], ["O", 0.8071, 0.3633, 0.7967], ["O", 0.1772, 0.9937, 0.5423], ["Sn", 0.5165, 0.6892, 0.6426], ["O", 0.9042, 0.0596, 0.5596], ["Hf", 0.0665, 0.1281, 0.5238], ["O", 0.0745, 0.3358, 0.8298], ["O", 0.8342, 0.1133, 0.6583], ["O", 0.4453, 0.2805, 0.5467], ["Sn", 0.2083, 0.195, 0.6498], ["O", 0.6669, 0.0416, 0.5369], ["O", 0.8503, 0.3821, 0.6219], ["O", 0.9308, 0.8369, 0.6155], ["Sn", 0.9576, 0.0245, 0.6176], ["Sn", 0.9182, 0.2344, 0.815], ["O", 0.3366, 0.4229, 0.757], ["Sn", 0.7053, 0.0063, 0.7744], ["O", 0.301, 0.1956, 0.7939], ["O", 0.1747, 0.2937, 0.5237], ["O", 0.9798, 0.7019, 0.8238], ["Hf", 0.7656, 0.2079, 0.541], ["O", 0.9535, 0.77, 0.953], ["O", 0.5726, 0.9578, 0.7352], ["Sn", 0.3049, 0.3653, 0.918], ["O", 0.6245, 0.6345, 0.9874], ["O", 0.1819, 0.859, 0.6268], ["Sn", 0.9215, 0.7606, 0.5476], ["O", 0.1032, 0.1311, 0.604], ["O", 0.2107, 0.4225, 0.9992], ["O", 0.7415, 0.7083, 0.56], ["O", 0.1417, 0.4281, 0.7057], ["O", 0.129, 0.6977, 0.8847], ["O", 0.5539, 0.3221, 0.6521], ["O", 0.6115, 0.1204, 0.437], ["Hf", 0.4091, 0.0999, 0.7537], ["O", 0.913, 0.2018, 0.8791], ["O", 0.1043, 0.4301, 0.6126], ["O", 0.292, 0.0018, 0.9523], ["Hf", 0.053, 0.7857, 0.6617], ["Sn", 0.4753, 0.2265, 0.6037], ["O", 0.1121, 0.1204, 0.9891], ["Sn", 0.7313, 0.2679, 0.6499], ["O", 0.2102, 0.1125, 0.4681], ["Sn", 0.0561, 0.4257, 0.5457], ["O", 0.4501, 0.972, 0.4669], ["O", 0.7686, 0.2432, 0.4798], ["O", 0.17, 0.6346, 0.6626], ["Hf", 0.439, 0.5379, 0.8004], ["O", 0.5797, 0.4722, 0.7282], ["Hf", 0.937, 0.1029, 0.7149], ["O", 0.1398, 0.6483, 0.9822], ["O", 0.8063, 0.0851, 0.8209], ["O", 0.9464, 0.2754, 0.5439], ["O", 0.703, 0.3839, 0.5536], ["O", 0.4099, 0.5345, 0.6637], ["O", 0.3346, 0.5528, 0.9429], ["O", 0.2456, 0.5057, 0.5522], ["Hf", 0.4264, 0.3744, 0.6992], ["O", 0.0556, 0.7445, 0.7293], ["O", 0.5973, 0.2964, 0.0048], ["O", 0.9667, 0.3021, 0.9639], ["Hf", 0.0875, 0.5471, 0.8424], ["Sn", 0.6693, 0.3247, 0.7577], ["Hf", 0.464, 0.9533, 0.9201], ["Sn", 0.6228, 0.7603, 0.8461], ["O", 0.3586, 0.8464, 0.8852], ["O", 0.3667, 0.6855, 0.6013], ["O", 0.8057, 0.6367, 0.7502], ["O", 0.3429, 0.9334, 0.7533], ["O", 0.7836, 0.0175, 0.9484], ["O", 0.7705, 0.1575, 0.7415], ["O", 0.7415, 0.8409, 0.8042], ["Sn", 0.7778, 0.0538, 0.8858], ["O", 0.0376, 0.2369, 0.6778], ["O", 0.7823, 0.3736, 0.7018], ["O", 0.6452, 0.1817, 0.8839], ["O", 0.4959, 0.6318, 0.8655], ["O", 0.6473, 0.8189, 0.4885], ["O", 0.346, 0.6554, 0.7482], ["Sn", 0.2066, 0.0527, 0.8876], ["O", 0.5557, 0.8407, 0.6072], ["O", 0.4042, 0.8228, 0.6718], ["O", 0.3457, 0.3204, 0.456], ["O", 0.3643, 0.0863, 0.624], ["Hf", 0.7317, 0.5702, 0.6998], ["Hf", 0.9409, 0.7577, 0.8903], ["Sn", 0.737, 0.4909, 0.8907], ["O", 0.1361, 0.6182, 0.4428], ["O", 0.1768, 0.2316, 0.9112], ["Hf", 0.3552, 0.889, 0.6118], ["O", 0.6645, 0.5729, 0.634], ["O", 0.5284, 0.2361, 0.7283], ["O", 0.7645, 0.6864, 0.8794], ["Hf", 0.5038, 0.2225, 0.8491], ["O", 0.8799, 0.9424, 0.7478], ["O", 0.5307, 0.7057, 0.7906], ["Hf", 0.0172, 0.3338, 0.9062], ["Sn", 0.2995, 0.9567, 0.4992], ["O", 0.6155, 0.9191, 0.8807], ["O", 0.4072, 0.3717, 0.868], ["O", 0.302, 0.2073, 0.7057], ["Hf", 0.6024, 0.8818, 0.5447], ["O", 0.9119, 0.5895, 0.6709], ["O", 0.6572, 0.6322, 0.4409], ["O", 0.1099, 0.5098, 0.7794], ["O", 0.4108, 0.2676, 0.9546], ["O", 0.0302, 0.196, 0.7633], ["Hf", 0.2706, 0.5328, 0.6188], ["O", 0.3241, 0.3354, 0.6333], ["O", 0.9356, 0.491, 0.8791], ["Sn", 0.3178, 0.6716, 0.8888], ["O", 0.9983, 0.4715, 0.4859], ["O", 0.4796, 0.8118, 0.9603], ["O", 0.2598, 0.7938, 0.4769], ["O", 0.1576, 0.46, 0.8983]]}, "definitions": "The barrier for holes is the channel's valence edge less the insulator's, and that for electrons is the insulator's conduction edge less the channel's. By our own rule, the glass's valence edge passes over one filled level for every 20 anions, which in oxides usually puts it 0.2 to 0.7 eV under the highest, and with nitrogen can put it further. Its conduction edge passes over up to as many empty levels that are spread over fewer than ten atoms.", "notes_on_the_results": {"why_null": "Most of this design's stacks have no gap, so charge can cross their interfaces and pin the line-up. The mean barriers are left null, as are those of each stack with no gap."}, "run_times": ["r²SCAN and HSE06 on the channel's crystal in our DFT code (8 atoms): 26 s on 16 vCPUs (Intel Xeon).", "melt, quench and vibrations of the glass with PET-MAD, 6 runs (105 atoms): 1,326 to 1,436 s each on 4 vCPUs (Intel Xeon).", "r²SCAN relaxation of the glass in our DFT code, 6 runs (105 atoms): 171 to 917 s each on 16 vCPUs (AMD EPYC, Intel Xeon).", "levels of the glass in our DFT code, once with HSE06 and twice with dielectric-dependent PBE0, 6 runs (105 atoms): 366 to 795 s each on 16 vCPUs (AMD EPYC, Intel Xeon).", "melt and quench of the insulator on the channel with PET-MAD, 10 runs (224 atoms): 489 to 1,281 s each on 16 vCPUs (AMD EPYC, Intel Xeon).", "r²SCAN relaxation of the stack in our DFT code, 10 runs (224 atoms): 305 to 777 s each on 16 vCPUs (AMD EPYC, Intel Xeon)."]}